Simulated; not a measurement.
{"material": "amorphous SiO₂/largely crystalline HfO₂ with an oxide layer of 50% Cs and 50% Nb", "family": "dipole layers between amorphous silica and largely crystalline hafnia", "design": {"dopant": "Cs", "codopant": "Nb", "share": 50}, "added_cations_1e14_per_cm2": {"Cs": 3.63, "Nb": 3.63}, "method": "Learned potentials made this structure. NEP89 quenched the two films, and PET-MAD relaxed them, and then, with every mass set to 25 u, melted the middle of the stack at 5000 K, held it at 3200 K for 4.5 ps, cooled it to 1400 K in 9 ps and then to 100 K, and relaxed it. r²SCAN at 500 eV (PAW, Γ point, dipole correction) then relaxed it for up to 12 steps, towards 0.12 eV/Å. Atoms tagged 0 stayed where the potentials put them, and those tagged 2 moved as one body. The undoped stacks' and crystalline oxides' values were calculated beforehand in the DFT code, with the same PAW files. A threshold shift is the vacuum step of a blank, which is the same stack with a layer of HfO₂, less this stack's.", "check_against_measurements": "This method missed its check: for six elements, differences between mean shifts were 0.32 V off, where 0.25 was allowed and predicting no change gives 0.44. That supports a large change's direction, and not its size. The other quantities are unchecked. No measured shift was compared for Cs. No measured shift was compared for Nb.", "limits": "There is no silicon channel, gate metal or fixed charge, and the layer was put at the interface by hand. The potentials have no explicit long-range electrostatics. PET-MAD's energies favour large dipoles more than r²SCAN's do, so it probably exaggerates differences between layers. The slab's free faces can set its gap. The melt's height is fixed by an assumed volume for each oxide, which the added thickness mostly repeats.", "note": "This is one small glass. Its step scatters from glass to glass by 0.6 to 1.2 V, depending on the layer, so only the mean of many is a prediction. A state's shares are as the DFT code divides it among the atoms, and another division would give other shares.", "zero_of_the_shifts": "The blank only adds HfO₂ to HfO₂, which should shift nothing, yet its vacuum step lies 0.26 ± 0.05 V from that of the stack with no layer, for an unknown cause. So the zero of these shifts is unsure by about that much, and those from the blank were mostly more negative than the measured ones.", "threshold_shift_of_all_cells_V": {"mean": -1.12, "standard_error": 0.103, "cells": 126, "mean_from_the_stack_with_no_layer": -0.86}, "r2SCAN": {"vacuum_step_hafnia_less_silica_eV": -0.317, "slab_gap_eV": 3.452, "highest_filled_state_shares": {"O": 0.95, "Si": 0.0, "Hf": 0.03, "Nb": 0.02, "Cs": 0.0}, "lowest_empty_state_shares": {"O": 0.31, "Si": 0.0, "Hf": 0.04, "Nb": 0.65, "Cs": 0.01}, "threshold_shift_V": -1.048, "largest_force_left_eV_per_angstrom": 0.115, "dopants": {"Cs": {"effective_coordination_number": 6.19, "oxygen_bond_angstrom": 3.183, "share_of_its_oxygens_on_Si": 0.42, "share_of_its_oxygens_on_Hf": 0.42}, "Nb": {"effective_coordination_number": 4.75, "oxygen_bond_angstrom": 1.939, "share_of_its_oxygens_on_Si": 0.0, "share_of_its_oxygens_on_Hf": 0.69}}, "Si_O_Si_bridges": 47, "oxygens_on_one_Si": 2, "O_O_bonds": 0}, "structure_from_the_learned_potentials": {"cell_angstrom": [10.5, 10.5, 30.0], "elements": "O O O O O Si Si O Si Si Si Si O O O O O O Si O O O Si O Si Si O Si Si O O O O O O Si O O O O Si O O O O Si Si Si O O O Si Si Si O O O O O O O Si O O O Si O O Si Si O O Hf O O O Hf Hf O O O O Hf O O Hf O O Hf O Hf O O O Hf O O O O O Hf Hf O O O O O O O Hf O O O O O O O Hf Hf Hf Hf O O O O O Hf O O Hf Hf O O Hf Hf O O Hf Hf O Hf Hf O O O Nb O Nb Cs O Nb Cs O O Nb O Cs O O O Cs O O O", "tags": "00011101110100101100001110110011101000110001010010101100001001111000111112211211212111211122221112222112222221121112112221112222221211211211122111111111111111111111", "positions_angstrom": [[0.65, 7.372, 8.537], [7.923, 1.244, 8.766], [8.606, 9.774, 5.753], [2.23, 3.053, 13.057], [3.248, 10.011, 10.389], [8.126, 6.628, 9.819], [7.054, 9.508, 6.195], [7.142, 6.593, 11.11], [8.231, 2.795, 9.109], [5.786, 5.818, 11.504], [3.577, 5.791, 7.128], [3.942, 9.769, 13.65], [9.646, 9.429, 8.06], [1.666, 3.479, 5.201], [8.978, 7.977, 10.049], [0.365, 2.667, 7.299], [0.449, 4.619, 11.827], [2.895, 6.989, 10.904], [6.63, 6.561, 6.931], [2.725, 1.775, 6.822], [2.504, 6.864, 6.528], [7.392, 6.573, 8.375], [2.604, 1.62, 12.417], [1.416, 1.109, 11.402], [7.079, 3.217, 11.81], [6.426, 0.661, 8.503], [5.673, 0.42, 9.901], [9.633, 4.218, 10.99], [10.016, 9.482, 6.492], [9.395, 3.806, 5.428], [9.641, 2.946, 9.956], [9.194, 5.435, 10.016], [4.962, 9.912, 12.355], [0.58, 0.2, 6.309], [6.847, 1.878, 12.548], [1.262, 1.297, 7.312], [8.175, 3.65, 7.741], [7.003, 2.709, 5.502], [7.066, 3.286, 10.146], [4.98, 5.63, 10.115], [0.353, 3.848, 6.152], [1.536, 0.612, 8.741], [5.041, 6.431, 7.219], [3.976, 1.717, 11.536], [3.737, 4.37, 6.382], [3.325, 7.029, 12.496], [5.783, 1.675, 5.811], [3.136, 2.977, 5.817], [8.564, 3.909, 12.165], [4.432, 2.27, 5.084], [2.841, 0.486, 13.54], [7.929, 3.869, 6.154], [3.364, 5.639, 10.072], [1.722, 0.023, 10.213], [6.676, 9.743, 7.768], [6.801, 7.912, 6.026], [5.627, 1.62, 7.445], [6.175, 0.134, 5.369], [4.923, 6.711, 12.55], [0.434, 5.36, 6.769], [0.163, 8.031, 6.076], [10.258, 8.53, 9.25], [0.636, 9.33, 10.349], [6.05, 4.43, 12.27], [3.092, 8.364, 13.361], [0.928, 6.899, 6.982], [2.892, 5.455, 8.559], [7.207, 5.324, 6.044], [4.56, 0.273, 11.034], [1.98, 4.463, 12.303], [2.836, 4.377, 10.928], [2.49, 5.768, 13.144], [0.042, 2.673, 19.696], [1.53, 0.146, 22.903], [10.274, 8.251, 24.913], [0.047, 2.094, 17.771], [10.046, 7.753, 19.337], [3.277, 1.563, 23.387], [1.146, 4.572, 15.359], [3.109, 9.176, 20.721], [6.779, 0.193, 24.858], [3.654, 1.754, 17.341], [10.275, 6.811, 23.39], [10.187, 4.53, 17.685], [6.851, 6.458, 21.327], [8.491, 5.14, 20.846], [5.026, 7.926, 23.1], [6.841, 1.261, 21.284], [1.47, 10.298, 20.86], [8.094, 0.776, 19.076], [5.027, 9.399, 24.488], [8.538, 5.397, 22.904], [3.276, 0.194, 24.86], [8.523, 7.923, 23.102], [3.357, 2.184, 19.25], [6.805, 3.977, 20.988], [5.567, 6.24, 18.972], [6.773, 8.252, 24.916], [5.026, 2.677, 23.096], [6.778, 5.442, 24.859], [5.027, 4.149, 24.487], [1.449, 5.458, 20.69], [8.517, 6.186, 19.036], [10.279, 5.442, 24.863], [3.277, 5.444, 24.861], [3.277, 8.253, 24.914], [8.538, 0.146, 22.904], [1.529, 5.396, 22.904], [10.279, 0.191, 24.861], [0.898, 0.301, 17.123], [10.327, 4.192, 21.031], [8.527, 2.674, 23.101], [3.332, 6.081, 21.178], [2.609, 9.8, 16.912], [3.253, 1.276, 21.219], [1.526, 7.924, 23.103], [4.775, 3.511, 19.731], [4.513, 10.395, 17.042], [3.275, 6.814, 23.389], [6.774, 6.813, 23.39], [1.527, 9.399, 24.489], [9.421, 0.172, 16.21], [8.586, 3.461, 19.407], [0.02, 9.166, 17.997], [5.031, 0.15, 22.903], [10.279, 3.002, 24.911], [8.527, 9.398, 24.489], [6.775, 3.003, 24.912], [1.53, 2.674, 23.1], [1.529, 4.148, 24.488], [8.172, 10.166, 20.789], [3.279, 3.002, 24.913], [8.06, 8.708, 19.059], [5.225, 5.343, 20.735], [6.776, 1.564, 23.388], [10.18, 6.657, 21.238], [10.369, 1.353, 21.202], [8.53, 4.148, 24.488], [4.816, 10.165, 20.898], [6.507, 9.18, 21.017], [6.673, 2.463, 19.597], [10.278, 1.561, 23.387], [5.028, 5.399, 22.902], [5.052, 0.798, 19.236], [6.562, 0.48, 16.74], [8.083, 10.133, 17.322], [1.901, 3.638, 19.666], [0.16, 3.306, 16.098], [2.793, 6.757, 16.72], [10.175, 9.276, 20.717], [6.787, 7.428, 18.14], [9.268, 0.605, 13.284], [4.655, 9.854, 15.059], [6.803, 3.287, 17.72], [8.253, 4.474, 17.521], [1.201, 6.676, 19.157], [5.406, 2.998, 15.058], [1.607, 0.874, 19.168], [8.762, 3.706, 15.771], [0.921, 1.672, 15.496], [8.7, 6.418, 14.239], [7.233, 5.945, 16.853], [7.685, 8.426, 16.601], [5.371, 8.674, 17.917]]}, "structure_after_r2SCAN": {"cell_angstrom": [10.5, 10.5, 30.0], "elements": "O O O O O Si Si O Si Si Si Si O O O O O O Si O O O Si O Si Si O Si Si O O O O O O Si O O O O Si O O O O Si Si Si O O O Si Si Si O O O O O O O Si O O O Si O O Si Si O O Hf O O O Hf Hf O O O O Hf O O Hf O O Hf O Hf O O O Hf O O O O O Hf Hf O O O O O O O Hf O O O O O O O Hf Hf Hf Hf O O O O O Hf O O Hf Hf O O Hf Hf O O Hf Hf O Hf Hf O O O Nb O Nb Cs O Nb Cs O O Nb O Cs O O O Cs O O O", "tags": "00011101110100101100001110110011101000110001010010101100001001111000111112211211212111211122221112222112222221121112112221112222221211211211122111111111111111111111", "positions_angstrom": [[0.65, 7.372, 8.537], [7.923, 1.244, 8.766], [8.606, 9.774, 5.753], [2.238, 2.985, 13.06], [3.217, 9.971, 10.342], [8.07, 6.618, 9.85], [7.054, 9.508, 6.195], [7.038, 6.623, 11.102], [8.202, 2.801, 9.112], [5.716, 5.802, 11.537], [3.577, 5.791, 7.128], [3.823, 9.641, 13.56], [9.646, 9.429, 8.06], [1.666, 3.479, 5.201], [8.946, 7.961, 10.042], [0.365, 2.667, 7.299], [0.366, 4.528, 11.891], [2.792, 6.901, 10.888], [6.63, 6.561, 6.931], [2.725, 1.775, 6.822], [2.504, 6.864, 6.528], [7.392, 6.573, 8.375], [2.569, 1.564, 12.39], [1.373, 1.074, 11.386], [6.99, 3.177, 11.784], [6.426, 0.661, 8.503], [5.657, 0.38, 9.881], [9.558, 4.171, 11.038], [10.016, 9.482, 6.492], [9.395, 3.806, 5.428], [9.604, 2.947, 9.952], [9.121, 5.424, 10.106], [4.89, 9.818, 12.308], [0.58, 0.2, 6.309], [6.698, 1.792, 12.408], [1.262, 1.297, 7.312], [8.175, 3.65, 7.741], [7.003, 2.709, 5.502], [7.018, 3.299, 10.116], [4.912, 5.551, 10.156], [0.353, 3.848, 6.152], [1.536, 0.612, 8.741], [5.041, 6.431, 7.219], [3.93, 1.661, 11.492], [3.737, 4.37, 6.382], [3.203, 6.953, 12.474], [5.783, 1.675, 5.811], [3.136, 2.977, 5.817], [8.485, 3.801, 12.184], [4.432, 2.27, 5.084], [2.827, 0.438, 13.507], [7.929, 3.869, 6.154], [3.302, 5.562, 10.087], [1.696, -0.004, 10.204], [6.676, 9.743, 7.768], [6.801, 7.912, 6.026], [5.627, 1.62, 7.445], [6.175, 0.134, 5.369], [4.806, 6.675, 12.558], [0.434, 5.36, 6.769], [0.163, 8.031, 6.076], [10.232, 8.509, 9.248], [0.604, 9.311, 10.344], [6.012, 4.412, 12.285], [2.881, 8.325, 13.224], [0.928, 6.899, 6.982], [2.892, 5.455, 8.559], [7.207, 5.324, 6.044], [4.53, 0.224, 11.005], [1.906, 4.378, 12.321], [2.717, 4.307, 10.91], [2.394, 5.694, 13.157], [-0.359, 1.96, 19.547], [1.148, -0.58, 22.731], [9.892, 7.525, 24.741], [-0.234, 1.504, 17.586], [9.701, 7.077, 19.165], [2.895, 0.837, 23.214], [0.67, 4.029, 15.108], [2.771, 8.494, 20.52], [6.397, -0.533, 24.686], [3.28, 1.164, 17.214], [9.893, 6.085, 23.217], [9.79, 3.953, 17.462], [6.481, 5.76, 21.146], [8.124, 4.465, 20.668], [4.644, 7.2, 22.927], [6.446, 0.55, 21.099], [1.131, 9.6, 20.689], [7.869, 0.146, 18.955], [4.645, 8.673, 24.316], [8.156, 4.671, 22.732], [2.895, -0.533, 24.687], [8.142, 7.197, 22.93], [2.973, 1.537, 19.13], [6.444, 3.287, 20.81], [5.209, 5.578, 18.789], [6.391, 7.526, 24.744], [4.644, 1.951, 22.924], [6.396, 4.716, 24.686], [4.645, 3.422, 24.314], [1.067, 4.754, 20.525], [8.139, 5.537, 18.853], [9.898, 4.716, 24.691], [2.895, 4.718, 24.689], [2.896, 7.527, 24.742], [8.156, -0.58, 22.732], [1.147, 4.67, 22.732], [9.897, -0.535, 24.689], [0.594, -0.306, 16.938], [9.948, 3.479, 20.866], [8.145, 1.948, 22.929], [2.952, 5.372, 20.997], [2.321, 9.193, 16.704], [2.884, 0.574, 21.051], [1.144, 7.198, 22.93], [4.399, 2.847, 19.584], [4.205, 9.842, 16.964], [2.893, 6.088, 23.216], [6.392, 6.087, 23.217], [1.145, 8.672, 24.316], [9.134, -0.519, 16.025], [8.231, 2.814, 19.21], [-0.31, 8.525, 17.835], [4.65, -0.576, 22.731], [9.897, 2.276, 24.738], [8.145, 8.671, 24.316], [6.393, 2.277, 24.74], [1.148, 1.948, 22.927], [1.147, 3.422, 24.316], [7.843, 9.482, 20.637], [2.897, 2.276, 24.741], [7.731, 8.065, 18.91], [4.851, 4.662, 20.556], [6.394, 0.838, 23.216], [9.789, 5.953, 21.05], [9.985, 0.633, 21.044], [8.148, 3.422, 24.316], [4.483, 9.481, 20.722], [6.161, 8.492, 20.832], [6.318, 1.795, 19.431], [9.896, 0.835, 23.214], [4.646, 4.673, 22.73], [4.689, 0.136, 19.056], [6.311, -0.13, 16.716], [7.824, 9.483, 17.208], [1.511, 2.958, 19.516], [-0.224, 2.719, 15.914], [2.57, 6.114, 16.716], [9.85, 8.57, 20.553], [6.437, 6.79, 17.983], [8.893, 0.126, 13.098], [4.513, 9.568, 14.971], [6.402, 2.662, 17.579], [7.866, 3.835, 17.351], [0.825, 5.969, 18.982], [5.195, 2.469, 14.942], [1.236, 0.202, 19.008], [8.361, 3.025, 15.61], [0.553, 1.093, 15.296], [8.916, 6.085, 14.472], [6.865, 5.314, 16.672], [7.352, 7.784, 16.47], [5.034, 8.044, 17.768]]}, "run_times": ["melt and quench of 2 cells with the learned potential PET-MAD, 64 runs (164 atoms): 2,175 to 7,073 s each on 4 vCPUs (AMD EPYC, Intel Xeon).", "r²SCAN relaxation, 127 runs (164 atoms): 113 to 1,420 s each on 16 vCPUs (AMD EPYC, Intel Xeon).", "HSE06 single point, 4 runs (164 atoms): 481 to 994 s each on 16 vCPUs (AMD EPYC, Intel Xeon)."]}